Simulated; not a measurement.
{"formula": "Hf5Co2", "space_group": "C2/c", "property": "orbital make-up of the electronic states", "method": {"name": "r²SCAN, with Löwdin's projections of the states", "program": "our DFT code", "known_error": "In our tests on 61 crystals, our DFT code and VASP agreed within 0.05 eV on a centre and 1 point on a share nine times in ten, but another choice of orbitals often changes a share by 10 to 60% of itself, and typically moves a centre by 0.1 eV, or by 0.3 for an early metal's d and 0.7 for a metal's p."}, "notes": ["Our DFT code projects the states on free atoms' orbitals, made orthogonal by Löwdin's method, and our own script averages over energy, so counts and shares are approximate.", "A shell's centre is the mean energy of the middle 80% of its filled states, over all its element's atoms, and its marks are the means around their 10% and 90% points. Its count includes its share of the bonds, so a formally empty shell has one too.", "Energies are from the Fermi level, and states are counted down to −12 eV, or −17 for Hf 5d. A shell may have gaps between its marks, so its centre is a mean and needn't be a level. Weight in a distant band can pull a mark far out, and the centre too.", "Densities of states are of both spins, and are converged to about 5%, except beside narrow peaks and in dips. Those at the Fermi level are averaged over about 0.1 eV, so beside a steep edge they take in its tail.", "The rest of the states lies in shells that aren't named, such as most elements' outer s, or in no orbital, as between the atoms. Most metals' empty p shells aren't projected on, so their neighbours' counts and shares take in part of that weight.", "These states are calculated without spin–orbit coupling, which would split Hf 5d.", "The remaining notes are on the crystal's structure and ground state.", "r²SCAN puts the magnetic metals Cr, Fe and Co too low in energy beside many of their compounds, so one that has been made can seem unstable, most of all where that element is among its competing phases."], "values": {"filled_shells": {"Hf 5d": {"electrons_per_atom": 3.1, "centre_eV": -2.03, "lower_mark_eV": -3.8, "upper_mark_eV": -0.4}, "Co 3d": {"electrons_per_atom": 7.9, "centre_eV": -2.16, "lower_mark_eV": -3.1, "upper_mark_eV": -1.1}}, "states_at_the_fermi_level_per_eV_per_atom": 0.75, "mean_states_per_eV_per_atom_in_ranges_from_the_fermi_level": {"−1.5 to 0 eV": 0.9, "−0.3 to 0 eV": 0.95, "0 to 0.3 eV": 0.58, "0 to 1.5 eV": 1.07}, "shares_at_the_fermi_level_percent": {"Hf 5d": 64, "Co 3d": 18, "the rest": 18}, "states_at_the_fermi_level_per_eV_per_atom_of_its_element": {"Hf 5d": 0.67, "Co 3d": 0.48}}, "structure": {"cell": {"a": 14.748, "b": 5.828, "c": 6.202, "beta": 95.34}, "sites": [["Hf", "4e", 0, 0.0619, 0.25], ["Hf", "8f", 0.0934, 0.3882, 0.9269], ["Hf", "8f", 0.2198, 0.0644, 0.3046], ["Co", "8f", 0.1111, 0.2073, 0.5639]], "relaxed_in": "r²SCAN", "starting_structure": "a calculated one from the Open Quantum Materials Database"}, "ground_state": {"method": "r²SCAN", "program": "our DFT code", "energy_above_hull_meV_per_atom": 78, "magnetic_order": "none"}, "notes_on_the_results": {"notes": ["Within 1.5 eV of the Fermi level the density of states, per eV and atom and averaged over about 0.1 eV, is highest (1.63) at +1.35 eV. Within 1.5 eV of the Fermi level it is lowest (0.49) at +0.15 eV."]}, "run_times": {"this_property": ["Our DFT code, r²SCAN single point with density of states (14 atoms, 294 k-points, 1,584-point k-mesh for the density of states): 4.4 min on 16 vCPUs (Intel Xeon)."]}}